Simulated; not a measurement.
{"formula": "AgPN2", "space_group": "I-42d", "property": "Seebeck coefficient against doping and temperature", "of": {"carriers": "electrons"}, "method": {"name": "Boltzmann equation at a constant relaxation time, on HSE06's bands with spin–orbit coupling, as our own script fitted them to its levels and r²SCAN's", "program": "The DFT code and BoltzTraP2 26.3.1", "known_error": "In our only tests with gaps over 1 eV in r²SCAN, on three oxides and TiCoSb, whose gaps reach 2.2 eV, it fell short of all 14 measured coefficients, typically by a third."}, "notes": ["BoltzTraP2 interpolated the bands from 211 k-points that symmetry leaves distinct, and misses further points near the edges by about 1 meV.", "Each mass is that of one parabolic band with as many electrons and the same conductivity or Seebeck coefficient.", "The values without an axis are for grains of all orientations side by side.", "While one sign of carrier conducts, the coefficient depends on how the relaxation time changes with energy, and not on its length. The second set of values has scattering in proportion to the density of states, which in doped crystals missed measurements by more, nearly always falling short, and sometimes had the wrong sign.", "The highest power factor is sought among the dopings of 10¹⁷ to 10²¹ per cm³ that give the coefficient the carriers' own sign, and leave the Fermi level within 0.5 eV of the gap.", "Doping only moves the Fermi level in the static crystal's bands, which is crude at 10²¹ per cm³. Phonon drag and polarons are left out, and whether the crystal can be so doped or so heated isn't calculated.", "The remaining notes are on the crystal's structure and ground state.", "The gap in r²SCAN is typically 20 to 30% too narrow, by our tests."], "caution": "Some of these results are doubtful; see the notes after them.", "structure": {"cell": {"a": 4.868, "c": 7.447}, "sites": [["Ag", "4a", 0, 0, 0], ["P", "4b", 0, 0, 0.5], ["N", "8d", 0.3785, 0.25, 0.125]], "relaxed_in": "r²SCAN", "starting_structure": "a calculated one from the Alexandria database"}, "values": {"net_doping_per_cm3": [1e+18, 1e+19, 1e+20, 1e+21], "seebeck_coefficient_microvolt_per_K": {"300 K": [-402, -211, -68, null], "600 K": [-493, -298, -125, null], "900 K": [-548, -352, -169, null]}, "seebeck_coefficient_with_scattering_by_density_of_states_microvolt_per_K": {"300 K": [-351, -166, -41, null], "600 K": [-441, -247, -83, null], "900 K": [-493, -297, -119, null]}, "seebeck_coefficient_by_axis_microvolt_per_K": {"a": {"300 K": [-402, -212, -69, null], "600 K": [-494, -298, -125, null], "900 K": [-549, -352, -169, null]}, "c": {"300 K": [-401, -211, -67, null], "600 K": [-492, -296, -124, null], "900 K": [-547, -350, -168, null]}}, "conductivity_over_relaxation_time_1e18_per_ohm_m_s": {"300 K": [0.056, 0.56, 5.2, null], "600 K": [0.053, 0.53, 5.0, null], "900 K": [0.051, 0.51, 4.8, null]}, "conductivity_over_relaxation_time_by_axis_1e18_per_ohm_m_s": {"a": {"300 K": [0.061, 0.6, 5.6, null], "600 K": [0.058, 0.58, 5.5, null], "900 K": [0.055, 0.55, 5.3, null]}, "c": {"300 K": [0.047, 0.47, 4.3, null], "600 K": [0.044, 0.44, 4.1, null], "900 K": [0.042, 0.42, 4.0, null]}}, "fermi_level_above_the_conduction_band_bottom_eV": {"300 K": [-0.06, 0.01, 0.15, null], "600 K": [-0.17, -0.04, 0.13, null], "900 K": [-0.3, -0.12, 0.1, null]}, "conductivity_mass_in_electron_masses": {"300 K": [0.5, 0.51, 0.54, null], "600 K": [0.53, 0.53, 0.56, null], "900 K": [0.55, 0.56, 0.58, null]}, "seebeck_mass_in_electron_masses": {"300 K": [0.49, 0.49, 0.5, null], "600 K": [0.5, 0.5, 0.51, null], "900 K": [0.51, 0.51, 0.52, null]}, "highest_power_factor_over_relaxation_time_1e10_W_per_m_K2_s": {"300 K": 2.9, "600 K": 7.9, "900 K": 14}, "doping_at_that_power_factor_per_cm3": {"300 K": 3e+19, "600 K": 9e+19, "900 K": 2e+20}, "seebeck_coefficient_at_that_power_factor_microvolt_per_K": {"300 K": -131, "600 K": -135, "900 K": -135}, "gap_of_these_bands_eV": 3.3}, "ground_state": {"method": "r²SCAN", "program": "dft", "energy_above_hull_meV_per_atom": 114, "magnetic_order": "none"}, "notes_on_the_results": {"notes": ["The bands are r²SCAN's, corrected by a fit to HSE06's own levels at 51 k-points. Near the edges the fit misses a point that is left out of it by about 2 meV, on average.", "The bands have a gap of 3.30 eV, against a gap of 2.31 eV in r²SCAN with spin–orbit coupling.", "Within 0.3 eV of their bottom, the conduction bands have minima at Γ (one valley).", "A null Seebeck coefficient at one doping is where the Fermi level would lie over 0.5 eV beyond the gap, which wasn't calculated."]}, "run_times": {"this_property": ["r²SCAN+SOC single point with band energies, 2 runs (8 atoms, 5×5×5 k-mesh): 10 s (bands at 50 k-points) and 18 s (bands at 166 k-points) on 16 vCPUs (AMD EPYC).", "r²SCAN+SOC single point with band energies, 4 runs (8 atoms, 5×5×5 k-mesh): from 9 s (bands at 3 k-points) to 14 s (bands at 20 k-points) on 4 vCPUs (AMD EPYC), summing to 47 s.", "Gaussian-process model of a hybrid's correction to the bands, 3 runs: 1 to 2 s each on 4 vCPUs (AMD EPYC), summing to 4 s.", "HSE06+SOC single point with band energies, 2 runs (8 atoms, 75 k-points, light settings): 38 s (bands at 22 k-points) and 44 s (bands at 17 k-points) on 16 vCPUs (AMD EPYC).", "BoltzTraP2, band interpolation and Boltzmann transport (8 atoms, 12 bands, 211 irreducible k-points): 8 s on 4 vCPUs (AMD EPYC).", "BoltzTraP2, band interpolation and search for valleys (8 atoms, 12 bands, 211 irreducible k-points): 4 s on 4 vCPUs (AMD EPYC).", "Together these used 34 vCPU-minutes."]}}